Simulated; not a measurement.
{"film": "amorphous In–Zn oxide (In:Zn = 1:3)", "defect": "two H in an oxygen vacancy", "method": "Plane-wave PAW DFT in VASP 6.6.1, with the potentials In_d, Ga_d_GW, Zn, O and H, at 450 eV, in a periodic amorphous cell of about 72 metal atoms, made self-consistent at the one k-point (¼, ¼, ¼). Each run begins with a rough one in PBEsol, which in a charged cell gives a BRMIX warning, as it starts from neutral atoms. Every run is a single point at a structure that r²SCAN relaxed in our DFT code, in a cell that a learned potential had quenched. A defect's structure is a minimum from a search about one site. It needn't be the lowest there, nor its charge the stable one. The cell has one defect for about 100 O, and a uniform background cancels any charge. Its O are matched to the perfect film's by the least movement, which also names any vacant site, and a distance from the defect is from the nearest of that site and its H. r²SCAN and LAK are meta-GGAs, and HSE06 is a screened hybrid. A shift is a core electron's binding energy, as XPS sees it, less its element's mean in the perfect cell. An initial-state shift has no hole, and is that of the depth of r²SCAN's 1s level, for the metals too. A shift with the hole comes from the cost in total energy of taking an electron from one atom's O 1s, In 3d, Ga 2p or Zn 2p shell and out of the cell, while the valence electrons relax, without spin, and the atoms and the other core electrons are held. That cost less the 1s level's depth is set against its mean over eight O, or two atoms of that metal, drawn at random from the perfect cell, and the difference is added to the initial-state shift. A defect's cell is aligned with the perfect one on the levels of the half of the atoms that lie furthest from the defect. The atoms described are any hydroxyl's O, the nearest metal to any H on metal and, where electrons are trapped, the nearby metal or pair of metals whose spheres gain most s electrons in r²SCAN. Beside an H, those must also match the metals that hold the electrons in our DFT code. If that leaves no O or no metal, the most changed one is added, which is that within 4 Å whose 1s level the defect moves most, up or down. In, Ga and Zn count as bonded to O within 2.65, 2.35 and 2.5 Å, and to H within 2.45, 2.2 and 2.25, and H to O within 1.3.", "film's_making": "The film is modelled by 7 cubic, periodic and stoichiometric cells of 153 atoms, with no surface and no hydrogen of their own. A learned potential cooled each from a melt, at 30 K/ps from 1,900 to 700 K, at no pressure. Most compositions were cooled more slowly, but those like this one then tend to crystallise. 3 more of this film's cells were dropped for beginning to crystallise. r²SCAN relaxed the cells to zero pressure, though a cube keeps a shear stress of about 1 GPa, and aged them: it put a vacancy (neutral, and +2) or a proton at each O, or a hydride beside each metal atom, relaxed, undid that and relaxed again, and kept any form that was over 0.04 eV lower with no O–O or metal–metal bond. A wider search can still find lower ones. A sputtered or ALD film isn't made so, and its structure may differ.", "known_errors": "An initial-state shift can have the wrong sign beside a defect: in our first 450 or so defects, r²SCAN's hole added 0.4 to 1.0 eV at a hydroxyl, and took 0.3 to 1.0 eV from a metal with trapped electrons, 0.2 ± 0.1 from a hydride's metal and 0.1 ± 0.2 from an O beside a vacancy. Beside a charged defect that was alone, with no free carriers, the shifts would be roughly 0.2 eV higher for each positive charge and lower for each negative one, which can be 100% of them, and that isn't added. The few drawn atoms leave the zero of the shifts with a hole unsure by about 0.04 eV, or 8% of a shift of 0.5 eV. In five defects' cells, a cutoff of 600 eV or four k-points moved r²SCAN's shifts by at most 0.01 eV, or 2% of their mean size. Between gases, such shifts were within about 5% of those of PySCF with all electrons, though each metal had only two or three gases. No larger cell was tried, and no second code has repeated a film.", "lab_check": "Against hydroxyls' measured O 1s shifts in eight crystalline hydroxides and oxyhydroxides, r²SCAN's were 14% (0.16 eV) off on average, mostly too small, which passes our bar of 25%. LAK's and HSE06's were 12% off. In amorphous InGaZnO₄, ZnGa₂O₄ and ZnAl₂O₄, seven separations of O 1s from a metal's line, less the same in that metal's own oxide, were 92% (0.23 eV) off in r²SCAN, which misses that bar, though the sources themselves scatter by 0.1 to 0.3 eV. The shifts of metal–metal bonds in GaSe and InSe had the right sign and were 33% too small, but are too few for a test. No shift at a vacancy or a hydride was checked.", "series": "XPS shifts: pairs of H in oxygen vacancies in amorphous In–Zn oxide (In:Zn = 1:3)", "cell": {"name": "cell 6, site 104", "atoms_with_no_defect": "In18 Zn54 O81", "side_Å": 12.46, "film's_density_g/cm³": 6.03}, "charge": "+2", "hydrogen_is": "one H on metal and a hydroxyl", "metals_about_the_vacant_site_in_the_perfect_film": "Zn4", "atoms_within_4_Å_of_the_defect_or_described_below,_by_their_numbers_in_this_cell,_xyz_in_Å": "the vacant site: 0.07 0.49 0.10; H 152: 0.00 0.00 0.00; H 153: 0.73 -2.19 -2.46; O 119: 0.96 -2.52 -1.55; Zn 62: -0.72 -0.52 1.53; Zn 33: 1.46 -0.82 -0.65; O 143: 0.17 -1.22 -3.94; Zn 44: -1.28 0.66 -1.26; Zn 52: 2.08 -4.17 -1.53; Zn 38: -1.15 -2.85 -0.83; Zn 29: 0.25 -2.87 -5.04; O 139: -1.84 -1.19 -1.70; O 102: 2.15 0.48 -1.79; Zn 18: 0.92 0.53 -3.40; O 105: 0.83 -0.56 2.76; O 101: -2.63 1.60 -0.28; O 84: -1.23 -2.43 1.14; O 106: 2.18 2.52 0.74; O 87: 1.04 -4.50 -4.42; O 80: -2.06 0.59 2.40; In 16: -1.91 -1.22 -3.87; O 100: -0.55 1.74 -2.76; Zn 49: 0.50 3.58 0.76; O 128: 2.76 -1.44 0.67; O 129: -1.15 -4.66 -1.50; Zn 35: 0.01 -5.34 -2.92; O 116: 0.07 2.80 2.51; Zn 48: 1.63 -2.14 2.05; Zn 71: 2.64 2.32 -1.13; In 10: 1.69 1.52 2.92; Zn 41: -3.57 0.59 1.09; O 132: -1.91 -2.95 -5.22; O 125: -0.56 4.27 -0.64; O 76: 1.25 -5.94 -1.44", "about_this_form": ["The perfect film here is a lower form of the cell, to which the search for this defect led, though the drawn atoms are the first form's."], "atoms": [{"line": "O 1s of atom 119", "is": "a hydroxyl's O", "neighbours_(and_how_many_O_each_metal_has)": "Zn at 1.99 Å (4 O), Zn at 1.99 Å (3 O), Zn at 2.25 Å (4 O); H at 0.993 Å", "from_the_defect_Å": 0.99, "in_the_perfect_film": "Zn at 1.91 Å (4 O), Zn at 1.92 Å (4 O), Zn at 1.96 Å (4 O), Zn at 2.33 Å (4 O)", "moved_from_there_Å": 0.98, "initial-state_shift_in_r²SCAN_eV": 1.26, "of_which_the_change_from_the_perfect_film_eV": 1.43, "shift_with_the_hole_eV": {"r²SCAN": 1.99, "LAK": 2.13, "HSE06": 2.03}}, {"line": "Zn 2p of atom 62", "is": "the nearest metal to an H on metal", "neighbours": "O at 1.95, 1.98 and 2.02 Å; H at 1.76 Å; nearest metal Zn at 2.90 Å", "from_the_defect_Å": 1.76, "in_the_perfect_film": "O at 1.95, 1.97, 2.00 and 2.05 Å; nearest metal Zn at 2.81 Å", "moved_from_there_Å": 0.13, "initial-state_shift_in_r²SCAN_eV": 1.01, "of_which_the_change_from_the_perfect_film_eV": 0.91, "shift_with_the_hole_eV": {"r²SCAN": 0.69, "LAK": 0.71, "HSE06": 0.75}}], "other_atoms_within_4_Å": {"columns": "the atom (and its neighbours), its distance from the defect in Å, its initial-state shift in r²SCAN, and the change in that from the perfect film, in eV", "rows": ["Zn 33 (3 O and 1 H, was 4 O) 1.80 0.90 1.08", "O 143 (InZn2) 1.86 -0.01 0.24", "Zn 44 (3 O and 1 H, was 4 O) 1.91 0.77 0.98", "Zn 52 (4 O) 2.56 0.28 0.05", "Zn 38 (4 O) 2.57 0.27 0.76", "Zn 29 (4 O) 2.71 0.07 -0.04", "O 139 (InZn3) 2.77 0.26 0.26", "O 102 (Zn4) 2.81 -0.04 0.15", "Zn 18 (4 O) 2.89 -0.07 0.08", "O 105 (InZn3) 2.93 0.62 0.40", "O 101 (InZn3) 2.94 -0.04 0.24", "O 84 (Zn4) 2.95 0.62 0.27", "O 106 (In2Zn2, was InZn3) 2.99 0.13 -0.29", "O 87 (InZn3) 3.05 -0.06 -0.07", "O 80 (InZn3) 3.14 0.41 0.14", "In 16 (5 O) 3.15 0.08 0.17", "O 100 (Zn4) 3.18 0.44 0.15", "Zn 49 (4 O) 3.19 0.36 0.06", "O 128 (Zn4) 3.19 1.12 0.94", "O 129 (Zn4, was Zn3) 3.25 -0.16 0.67", "Zn 35 (4 O) 3.27 -0.14 0.11", "O 116 (In3Zn) 3.33 0.20 0.06", "Zn 48 (3 O, was 4 O) 3.38 1.25 0.77", "Zn 71 (4 O) 3.38 -0.12 -0.18", "In 10 (6 O, was 5 O) 3.42 0.24 -0.05", "Zn 41 (4 O) 3.77 -0.18 0.07", "O 132 (In2Zn2) 3.89 0.14 0.13", "O 125 (InZn3) 3.90 0.43 -0.06", "O 76 (InZn3) 3.91 -0.36 -0.43"]}, "initial-state_shifts_in_r²SCAN_of_the_cell's_79_O_other_than_a_hydroxyl's": {"mean_change_from_the_perfect_film_of_the_16_within_4_Å_eV": 0.17, "greatest_eV": {"here": 1.12, "at_the_same_sites_in_the_perfect_film": 0.57}, "number_over_+0.8_eV": {"here": 2, "at_the_same_sites_in_the_perfect_film": 0}}, "rough_addition_to_the_shifts_beside_the_defect_if_it_were_alone,_with_no_background_or_free_carriers,_as_a_point_charge_in_the_film's_calculated_static_permittivity_eV": 0.41, "mean_seconds_for_one_hole_on_16_vCPUs,_with_the_last_two_starting_from_r²SCAN's_orbitals": {"the start in PBEsol": 220, "r²SCAN": 316, "LAK": 474, "HSE06": 1728}, "run_times": ["r²SCAN ground state, with core levels and field gradients, in VASP, 2 runs (153 to 154 atoms): 633 to 655 s each on 16 vCPUs (AMD EPYC, Intel Xeon).", "single points with a core hole in r²SCAN, then LAK, then HSE06, in VASP, 2 runs (154 atoms): 2,689 to 2,790 s each on 16 vCPUs (Intel Xeon).", "LAK ground state, with core levels and field gradients, in VASP (154 atoms): 584 s on 16 vCPUs (Intel Xeon).", "HSE06 ground state, with core levels and field gradients, in VASP (154 atoms): 2,649 s on 16 vCPUs (AMD EPYC)."]}